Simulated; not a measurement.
{"formula": "Ga4Sb3As", "space_group": "I-42m", "property": "lattice thermal conductivity", "of": {"temperature_K": 300}, "method": {"name": "the phonons' Boltzmann equation with three-phonon, four-phonon and isotope scattering, and wave-like tunnelling between branches, on forces from r²SCAN+rVV10", "program": "The DFT code, phono3py 4.13 and FourPhonon 1.3, with our own scripts for the force constants", "known_error": "In our test of r²SCAN near 300 K on 44 crystals that are bonded in three dimensions, it lay typically 13% above single crystals' measured values and 50% above polycrystals', and one in ten was off by a factor of 2."}, "notes": ["Sb and As are ordered here on sites with like surroundings, over which a real sample may mix them at random. The conductivity is the ordered model's. Scattering by disorder is left out, so the disordered alloy's may be several times lower, above all where it mixes unlike masses.", "The conductivity is a mean over directions, for the perfect lattice as it is at 0 K, whether or not that survives to this temperature.", "The force constants were fitted to the forces in 140 randomly displaced supercells, with Born charges found by perturbation theory with r²SCAN.", "The strongest bonds set the cubic forces' share, which says little of a loosely held atom.", "The carriers' medians are weighted by the heat that each mode carries, and that of the free path needn't be the product of the other two. These medians follow whichever modes still carry the heat, so more scattering can raise them.", "Branches are counted from the lowest at each wavevector.", "The phonons' mesh has 1,210 wavevectors, and a listed mode's share of the heat is that of all its equivalent wavevectors together. The modes nearest Γ also stand for the longer waves that the mesh misses, so their shares, and those of the lowest frequencies, depend on the mesh.", "Tunnelling between branches is in the conductivity, and is left out of the shares of the heat and of the medians. Tunnelling isn't calculated again for any figure in grains, with one isotope or without four-phonon scattering.", "The grains' walls are taken to scatter every phonon.", "Wavevectors q are in the reciprocal axes of the conventional cell.", "The values leave out spin–orbit coupling.", "The remaining notes are on the crystal's structure and ground state.", "Without spin–orbit coupling, a narrow gap in r²SCAN+rVV10 of a compound of Sb, Te, Hg or Tl can be too wide as well as too narrow.", "With spin–orbit coupling a gap in r²SCAN+rVV10 is usually too narrow, so it needn't be nearer the real one than the gap without."], "structure": {"cell": {"a": 5.991, "c": 11.97}, "sites": [["Ga", "8i", 0.2371, 0.2371, 0.3794], ["Sb", "2a", 0, 0, 0], ["Sb", "4d", 0, 0.5, 0.25], ["As", "2b", 0, 0, 0.5]], "relaxed_in": "r²SCAN+rVV10", "starting_structure": "a calculated one from the Open Quantum Materials Database"}, "values": {"conductivity_W_per_m_K": 22, "conductivity_by_axis_W_per_m_K": {"a": 23, "b": 23, "c": 20}, "isotopically_pure_conductivity_W_per_m_K": 22, "conductivity_in_100_nm_grains_W_per_m_K": 8.1, "lattice_thermal_diffusivity_mm2_per_s": 15, "isochoric_heat_capacity_MJ_per_m3_K": 1.46, "heat_carriers": {"median_free_path_nm": 260, "median_speed_km_per_s": 2.3, "median_lifetime_ps": 100, "percent_of_heat_capacity_that_carries_half_the_heat": 1.3}, "frequency_below_which_heat_is_carried_cm-1": {"50%": 41, "90%": 95}, "percent_of_heat_by_frequency_cm-1": {"0 to 20": 11, "20 to 40": 35, "40 to 60": 27, "60 to 80": 13, "80 to 100": 6, "100 to 120": 5, "over 120": 4}, "percent_of_heat_by_branch": {"1": 28, "2": 25, "3": 20, "4": 3, "5": 3, "6": 4, "7 to 24": 17}, "modes_that_carry_the_most_heat": [{"branch": 3, "at": "q = (1/11, 0, 1/5)", "equivalent_wavevectors": 8, "frequency_cm-1": 34, "speed_km_per_s": 4.3, "lifetime_ps": 200, "percent_of_heat": 3.5}, {"branch": 3, "at": "q = (1/11, 0, 0)", "equivalent_wavevectors": 4, "frequency_cm-1": 21, "speed_km_per_s": 4.1, "lifetime_ps": 370, "percent_of_heat": 3.2}, {"branch": 2, "at": "q = (1/11, 0, 0)", "equivalent_wavevectors": 4, "frequency_cm-1": 14, "speed_km_per_s": 2.7, "lifetime_ps": 730, "percent_of_heat": 2.8}, {"branch": 1, "at": "q = (1/11, 0, 0)", "equivalent_wavevectors": 4, "frequency_cm-1": 14, "speed_km_per_s": 2.8, "lifetime_ps": 600, "percent_of_heat": 2.4}, {"branch": 3, "at": "q = (1/11, 1/11, 0)", "equivalent_wavevectors": 4, "frequency_cm-1": 32, "speed_km_per_s": 4.3, "lifetime_ps": 270, "percent_of_heat": 2.2}, {"branch": 1, "at": "q = (1/11, 0, 1/5)", "equivalent_wavevectors": 8, "frequency_cm-1": 15, "speed_km_per_s": 2.0, "lifetime_ps": 580, "percent_of_heat": 2.2}, {"branch": 3, "at": "q = (0, 0, 1/5)", "equivalent_wavevectors": 2, "frequency_cm-1": 23, "speed_km_per_s": 4.1, "lifetime_ps": 400, "percent_of_heat": 1.9}, {"branch": 2, "at": "q = (1/11, 0, 1/5)", "equivalent_wavevectors": 8, "frequency_cm-1": 21, "speed_km_per_s": 2.8, "lifetime_ps": 260, "percent_of_heat": 1.9}], "heat_capacity_weighted_anharmonic_linewidth_percent_of_frequency": 0.54, "cubic_forces_at_classical_thermal_displacements_percent_of_harmonic": 17, "four_phonon_percent_of_heat_carrying_phonons_scattering": 12, "tunnelling_percent_of_conductivity": 1}, "measured": ["Measured on GaAs0.25Sb0.75 (alloy, F-43m): thermal conductivity 0.058 W/(cm K) (ceramic, 300 K, total, hot pressed).", "Measured on GaAs0.25Sb0.75 (alloy, F-43m): thermal conductivity 0.058 W/(cm K), or 5.8 W/(m K) (ceramic, 300 K, total, hot pressed)."], "ground_state": {"method": "r²SCAN+rVV10", "program": "dft", "energy_above_hull_meV_per_atom": 15, "magnetic_order": "none"}, "notes_on_the_results": {"notes": ["The conductivity would be 14% higher without four-phonon scattering, and 1% lower in the relaxation-time approximation.", "Our own correction for the longest sound waves, which phono3py's mesh samples poorly, gives 11% of the conductivity.", "A separate calculation of its harmonic spectrum, by frozen waves, found no imaginary mode at its own wavevectors."]}, "run_times": {"this_property": ["Drawing of randomly displaced supercells: 1 s on 4 vCPUs (AMD EPYC).", "r²SCAN+rVV10 single point, 116 runs: from 7 s (24 atoms, 18 k-points) to 20 s (40 atoms, 16 k-points) on 16 vCPUs (AMD EPYC), summing to 21 min.", "r²SCAN+rVV10 single point, 28 runs (24 atoms): from 9 s (9 k-points) to 26 s (12 k-points) on 4 vCPUs (AMD EPYC), summing to 8.2 min.", "r²SCAN DFPT permittivity and Born charges with their ground state (8 atoms, 200 k-points, further k-points of its own for the field's response): 71 s on 16 vCPUs (AMD EPYC).", "phono3py and FourPhonon, phonon Boltzmann transport with three-phonon scattering and randomly sampled four-phonon processes, after a fit of force constants to given forces (8 atoms, 1,210 three-phonon q-points): 2.8 min on 16 vCPUs (Intel Xeon).", "Together these used 7.3 vCPU-hours."]}}